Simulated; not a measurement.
{"material": "amorphous La₀.₉Mg₀.₁O₁.₄₅ on 4H-SiC", "family": "amorphous insulators on GaN and silicon carbide", "design": {"channel": "4H-SiC", "host": "La", "guest": "Mg", "share": 0.1, "nitrogen": 0}, "what": "one periodic stack of partly crystallised La₀.₉Mg₀.₁O₁.₄₅ and 4H-SiC(0001), with two interfaces", "formula": "La32Mg4C120H24O64Si120", "method": "Quenched from the melt with the learned potential PET-MAD, and partly relaxed in r²SCAN with the channel's inner planes held. The barriers use this stack's line-up, HSE06 edges for the channel, and dielectric-dependent PBE0 edges for the vibrating glass. The channel is two mirrored halves, whose backs are capped with hydrogen and face each other across a gap.", "check_against_measurements": {"summary": "Barriers for holes were compared with 18 photoemission values from three groups, mostly of simple oxides on GaN. A change of insulator within one group's values was 0.63 eV off, against 1.03 eV for predicting no change, but among the metal oxides alone it was hardly better than predicting no change. Barriers for electrons failed the same check (1.6 eV off, no better than no change), and oxynitrides, the interface's own dipole and the other properties are unchecked.", "properties": {"barrier for holes": {"bar": "missed, with an error in a change of 0.63 eV, where 0.5 was allowed and predicting no change gives 1.03", "least_change_taken_as_resolved": "0.65 eV"}}, "failed": {"barrier for electrons": "an error in a change of 1.63 eV, against a bar of 0.50 and 1.60 for predicting no change"}}, "known_limit": "Against 12 measured cases on GaN and SiC, ten of this method's conduction edges were within about 0.8 eV, as often high as low. MgO's was about 3 eV too low, and that of an oxide of Al and Ti 1.5 eV too high. So a change in the barrier for electrons between insulators was no better than predicting none.", "caveats": ["By our own rule, a cell is partly crystallised if its cations' strongest Bragg peak is over half a perfect crystal's. Glassy ones have 0.15 to 0.4 of it, and some lie between.", "The hybrid's gaps of these glasses can miss those of real films by about 2 eV either way. Silica's is 9.9 eV against a measured 8.9 (Afanas'ev and Stesmans, 2000), and MgO's barriers on GaN are 2.3 eV for holes and 0.1 for electrons, against a measured 1.2 and 2.8 (Supardan and colleagues, 2019)."], "caution": "Some of these results are doubtful; see the notes after them.", "quench_ps": 13.8, "partly_crystallised": true, "strongest_bragg_peak_of_the_cations": 0.512, "barriers_ev": {"electrons": 0.451, "holes": 1.569}, "r2scan_gap_at_one_k_point_ev": 1.135, "largest_force_left_ev_angstrom": 0.164, "structure_from_learned_potential": {"lattice_angstrom": [[9.228, 5.328, 0.0], [-9.228, 5.328, 0.0], [0.0, 0.0, 46.203]], "sites_fractional": [["Si", 0.0022, 0.499, 0.5935], ["Si", 0.1625, 0.8302, 0.5936], ["Si", 0.9993, 0.0005, 0.595], ["Si", 0.172, 0.3433, 0.593], ["Si", 0.3341, 0.6685, 0.5899], ["Si", 0.3331, 0.1703, 0.5949], ["Si", 0.5012, 0.5064, 0.595], ["Si", 0.6658, 0.8383, 0.593], ["Si", 0.4921, 0.9964, 0.5939], ["Si", 0.6688, 0.3311, 0.5951], ["Si", 0.8318, 0.6665, 0.595], ["Si", 0.8413, 0.1701, 0.5937], ["C", 0.166, 0.667, 0.5789], ["C", 0.3294, 0.001, 0.5801], ["C", 0.1663, 0.1697, 0.5808], ["C", 0.3377, 0.5036, 0.5784], ["C", 0.4998, 0.8364, 0.5786], ["C", 0.502, 0.3367, 0.5813], ["C", 0.6675, 0.67, 0.5805], ["C", 0.8351, 0.0013, 0.5796], ["C", 0.6664, 0.1635, 0.5809], ["C", 0.8337, 0.5003, 0.5806], ["C", 0.9976, 0.8331, 0.5803], ["C", 0.0029, 0.3357, 0.5788], ["Si", 0.1666, 0.6666, 0.5384], ["Si", 0.3326, 0.0005, 0.5391], ["Si", 0.1664, 0.1669, 0.5395], ["Si", 0.3343, 0.5006, 0.5381], ["Si", 0.4998, 0.8338, 0.5382], ["Si", 0.5004, 0.3341, 0.5397], ["Si", 0.6669, 0.6669, 0.5393], ["Si", 0.8339, 0.0002, 0.5389], ["Si", 0.6665, 0.166, 0.5395], ["Si", 0.8331, 0.5, 0.5394], ["Si", 0.9992, 0.8333, 0.5393], ["Si", 0.0002, 0.3335, 0.5385], ["C", 0.1667, 0.5, 0.5251], ["C", 0.3333, 0.8333, 0.5251], ["C", 0.1667, 1.0, 0.5251], ["C", 0.3333, 0.3333, 0.5251], ["C", 0.5, 0.6667, 0.5251], ["C", 0.5, 0.1667, 0.5251], ["C", 0.6667, 0.5, 0.5251], ["C", 0.8333, 0.8333, 0.5251], ["C", 0.6667, 1.0, 0.5251], ["C", 0.8333, 0.3333, 0.5251], ["C", 0.0, 0.6667, 0.5251], ["C", 0.0, 0.1667, 0.5251], ["Si", 0.1667, 0.5, 0.4841], ["Si", 0.3333, 0.8333, 0.4841], ["Si", 0.1667, 1.0, 0.4841], ["Si", 0.3333, 0.3333, 0.4841], ["Si", 0.5, 0.6667, 0.4841], ["Si", 0.5, 0.1667, 0.4841], ["Si", 0.6667, 0.5, 0.4841], ["Si", 0.8333, 0.8333, 0.4841], ["Si", 0.6667, 1.0, 0.4841], ["Si", 0.8333, 0.3333, 0.4841], ["Si", 0.0, 0.6667, 0.4841], ["Si", 0.0, 0.1667, 0.4841], ["C", 0.1667, 0.6667, 0.4705], ["C", 0.3333, 0.0, 0.4705], ["C", 0.1667, 0.1667, 0.4705], ["C", 0.3333, 0.5, 0.4705], ["C", 0.5, 0.8333, 0.4705], ["C", 0.5, 0.3333, 0.4705], ["C", 0.6667, 0.6667, 0.4705], ["C", 0.8333, 0.0, 0.4705], ["C", 0.6667, 0.1667, 0.4705], ["C", 0.8333, 0.5, 0.4705], ["C", 0.0, 0.8333, 0.4705], ["C", 0.0, 0.3333, 0.4705], ["Si", 0.1667, 0.6667, 0.4296], ["Si", 0.3333, 0.0, 0.4296], ["Si", 0.1667, 0.1667, 0.4296], ["Si", 0.3333, 0.5, 0.4296], ["Si", 0.5, 0.8333, 0.4296], ["Si", 0.5, 0.3333, 0.4296], ["Si", 0.6667, 0.6667, 0.4296], ["Si", 0.8333, 0.0, 0.4296], ["Si", 0.6667, 0.1667, 0.4296], ["Si", 0.8333, 0.5, 0.4296], ["Si", 0.0, 0.8333, 0.4296], ["Si", 0.0, 0.3333, 0.4296], ["C", 1.0, 0.5, 0.4161], ["C", 0.1667, 0.8333, 0.4161], ["C", 0.0, 0.0, 0.4161], ["C", 0.1667, 0.3333, 0.4161], ["C", 0.3333, 0.6667, 0.4161], ["C", 0.3333, 0.1667, 0.4161], ["C", 0.5, 0.5, 0.4161], ["C", 0.6667, 0.8333, 0.4161], ["C", 0.5, 1.0, 0.4161], ["C", 0.6667, 0.3333, 0.4161], ["C", 0.8333, 0.6667, 0.4161], ["C", 0.8333, 0.1667, 0.4161], ["Si", 1.0, 0.5, 0.3751], ["Si", 0.1667, 0.8333, 0.3751], ["Si", 0.0, 0.0, 0.3751], ["Si", 0.1667, 0.3333, 0.3751], ["Si", 0.3333, 0.6667, 0.3751], ["Si", 0.3333, 0.1667, 0.3751], ["Si", 0.5, 0.5, 0.3751], ["Si", 0.6667, 0.8333, 0.3751], ["Si", 0.5, 1.0, 0.3751], ["Si", 0.6667, 0.3333, 0.3751], ["Si", 0.8333, 0.6667, 0.3751], ["Si", 0.8333, 0.1667, 0.3751], ["C", 0.1667, 0.6667, 0.3615], ["C", 0.3333, 0.0, 0.3615], ["C", 0.1667, 0.1667, 0.3615], ["C", 0.3333, 0.5, 0.3615], ["C", 0.5, 0.8333, 0.3615], ["C", 0.5, 0.3333, 0.3615], ["C", 0.6667, 0.6667, 0.3615], ["C", 0.8333, 0.0, 0.3615], ["C", 0.6667, 0.1667, 0.3615], ["C", 0.8333, 0.5, 0.3615], ["C", 0.0, 0.8333, 0.3615], ["C", 0.0, 0.3333, 0.3615], ["H", 0.1667, 0.6667, 0.3383], ["H", 0.3333, 0.0, 0.3383], ["H", 0.1667, 0.1667, 0.3383], ["H", 0.3333, 0.5, 0.3383], ["H", 0.5, 0.8333, 0.3383], ["H", 0.5, 0.3333, 0.3383], ["H", 0.6667, 0.6667, 0.3383], ["H", 0.8333, 0.0, 0.3383], ["H", 0.6667, 0.1667, 0.3383], ["H", 0.8333, 0.5, 0.3383], ["H", 0.0, 0.8333, 0.3383], ["H", 0.0, 0.3333, 0.3383], ["Si", 0.9992, 0.501, 0.9977], ["Si", 0.1687, 0.8393, 0.999], ["Si", 0.0048, 0.0031, 0.9999], ["Si", 0.1736, 0.3355, 0.9995], ["Si", 0.3327, 0.6678, 0.9995], ["Si", 0.3372, 0.1682, 0.005], ["Si", 0.505, 0.4987, 0.9998], ["Si", 0.6619, 0.8283, 0.9999], ["Si", 0.5001, 0.9978, 0.9994], ["Si", 0.6646, 0.3264, 0.9995], ["Si", 0.8368, 0.6748, 0.0007], ["Si", 0.8352, 0.1656, 0.9982], ["C", 0.1652, 0.6684, 0.0124], ["C", 0.3359, 0.9996, 0.0145], ["C", 0.1682, 0.1686, 0.0147], ["C", 0.3377, 0.5021, 0.0131], ["C", 0.4987, 0.8324, 0.0139], ["C", 0.5045, 0.3345, 0.0147], ["C", 0.6671, 0.6663, 0.0143], ["C", 0.8336, 0.9983, 0.0124], ["C", 0.6685, 0.1639, 0.0133], ["C", 0.8319, 0.5001, 0.0122], ["C", 0.0041, 0.8378, 0.0142], ["C", 0.0029, 0.3344, 0.012], ["Si", 0.166, 0.6669, 0.0537], ["Si", 0.3337, 0.9997, 0.055], ["Si", 0.1668, 0.167, 0.0551], ["Si", 0.3341, 0.5007, 0.0541], ["Si", 0.4997, 0.8332, 0.0544], ["Si", 0.5009, 0.3337, 0.0552], ["Si", 0.6665, 0.6666, 0.0546], ["Si", 0.8332, 0.9997, 0.0539], ["Si", 0.6672, 0.1661, 0.0541], ["Si", 0.8331, 0.4999, 0.0537], ["Si", 0.0008, 0.8341, 0.0546], ["Si", 0.0004, 0.3337, 0.0536], ["C", 0.1667, 0.5, 0.068], ["C", 0.3333, 0.8333, 0.068], ["C", 0.1667, 1.0, 0.068], ["C", 0.3333, 0.3333, 0.068], ["C", 0.5, 0.6667, 0.068], ["C", 0.5, 0.1667, 0.068], ["C", 0.6667, 0.5, 0.068], ["C", 0.8333, 0.8333, 0.068], ["C", 0.6667, 1.0, 0.068], ["C", 0.8333, 0.3333, 0.068], ["C", 0.0, 0.6667, 0.068], ["C", 0.0, 0.1667, 0.068], ["Si", 0.1667, 0.5, 0.109], ["Si", 0.3333, 0.8333, 0.109], ["Si", 0.1667, 1.0, 0.109], ["Si", 0.3333, 0.3333, 0.109], ["Si", 0.5, 0.6667, 0.109], ["Si", 0.5, 0.1667, 0.109], ["Si", 0.6667, 0.5, 0.109], ["Si", 0.8333, 0.8333, 0.109], ["Si", 0.6667, 1.0, 0.109], ["Si", 0.8333, 0.3333, 0.109], ["Si", 0.0, 0.6667, 0.109], ["Si", 0.0, 0.1667, 0.109], ["C", 0.1667, 0.6667, 0.1226], ["C", 0.3333, 0.0, 0.1226], ["C", 0.1667, 0.1667, 0.1226], ["C", 0.3333, 0.5, 0.1226], ["C", 0.5, 0.8333, 0.1226], ["C", 0.5, 0.3333, 0.1226], ["C", 0.6667, 0.6667, 0.1226], ["C", 0.8333, 0.0, 0.1226], ["C", 0.6667, 0.1667, 0.1226], ["C", 0.8333, 0.5, 0.1226], ["C", 0.0, 0.8333, 0.1226], ["C", 0.0, 0.3333, 0.1226], ["Si", 0.1667, 0.6667, 0.1635], ["Si", 0.3333, 0.0, 0.1635], ["Si", 0.1667, 0.1667, 0.1635], ["Si", 0.3333, 0.5, 0.1635], ["Si", 0.5, 0.8333, 0.1635], ["Si", 0.5, 0.3333, 0.1635], ["Si", 0.6667, 0.6667, 0.1635], ["Si", 0.8333, 0.0, 0.1635], ["Si", 0.6667, 0.1667, 0.1635], ["Si", 0.8333, 0.5, 0.1635], ["Si", 0.0, 0.8333, 0.1635], ["Si", 0.0, 0.3333, 0.1635], ["C", 1.0, 0.5, 0.177], ["C", 0.1667, 0.8333, 0.177], ["C", 0.0, 0.0, 0.177], ["C", 0.1667, 0.3333, 0.177], ["C", 0.3333, 0.6667, 0.177], ["C", 0.3333, 0.1667, 0.177], ["C", 0.5, 0.5, 0.177], ["C", 0.6667, 0.8333, 0.177], ["C", 0.5, 1.0, 0.177], ["C", 0.6667, 0.3333, 0.177], ["C", 0.8333, 0.6667, 0.177], ["C", 0.8333, 0.1667, 0.177], ["Si", 1.0, 0.5, 0.218], ["Si", 0.1667, 0.8333, 0.218], ["Si", 0.0, 0.0, 0.218], ["Si", 0.1667, 0.3333, 0.218], ["Si", 0.3333, 0.6667, 0.218], ["Si", 0.3333, 0.1667, 0.218], ["Si", 0.5, 0.5, 0.218], ["Si", 0.6667, 0.8333, 0.218], ["Si", 0.5, 1.0, 0.218], ["Si", 0.6667, 0.3333, 0.218], ["Si", 0.8333, 0.6667, 0.218], ["Si", 0.8333, 0.1667, 0.218], ["C", 0.1667, 0.6667, 0.2316], ["C", 0.3333, 0.0, 0.2316], ["C", 0.1667, 0.1667, 0.2316], ["C", 0.3333, 0.5, 0.2316], ["C", 0.5, 0.8333, 0.2316], ["C", 0.5, 0.3333, 0.2316], ["C", 0.6667, 0.6667, 0.2316], ["C", 0.8333, 0.0, 0.2316], ["C", 0.6667, 0.1667, 0.2316], ["C", 0.8333, 0.5, 0.2316], ["C", 0.0, 0.8333, 0.2316], ["C", 0.0, 0.3333, 0.2316], ["H", 0.1667, 0.6667, 0.2548], ["H", 0.3333, 0.0, 0.2548], ["H", 0.1667, 0.1667, 0.2548], ["H", 0.3333, 0.5, 0.2548], ["H", 0.5, 0.8333, 0.2548], ["H", 0.5, 0.3333, 0.2548], ["H", 0.6667, 0.6667, 0.2548], ["H", 0.8333, 0.0, 0.2548], ["H", 0.6667, 0.1667, 0.2548], ["H", 0.8333, 0.5, 0.2548], ["H", 0.0, 0.8333, 0.2548], ["H", 0.0, 0.3333, 0.2548], ["La", 0.9589, 0.5451, 0.7918], ["O", 0.9891, 0.4976, 0.9624], ["La", 0.2618, 0.1382, 0.9411], ["O", 0.6258, 0.1015, 0.8581], ["O", 0.0133, 0.4993, 0.6282], ["O", 0.2152, 0.2516, 0.9044], ["La", 0.7766, 0.5078, 0.9364], ["O", 0.066, 0.2425, 0.8427], ["O", 0.5942, 0.4635, 0.85], ["O", 0.2048, 0.4593, 0.6938], ["O", 0.9741, 0.7442, 0.8247], ["O", 0.1002, 0.1705, 0.7412], ["O", 0.9867, 0.8523, 0.8994], ["O", 0.6462, 0.8103, 0.965], ["O", 0.4064, 0.0749, 0.9124], ["La", 0.9728, 0.6096, 0.6632], ["Mg", 0.6, 0.8126, 0.7249], ["O", 0.8859, 0.1096, 0.9013], ["O", 0.5342, 0.8552, 0.9115], ["O", 0.672, 0.3206, 0.6302], ["La", 0.8808, 0.1661, 0.7363], ["O", 0.515, 0.4868, 0.9648], ["O", 0.0733, 0.9759, 0.7863], ["O", 0.4564, 0.0725, 0.7824], ["O", 0.2093, 0.5717, 0.9057], ["La", 0.2883, 0.8106, 0.927], ["O", 0.798, 0.8323, 0.7391], ["La", 0.4629, 0.6153, 0.9312], ["O", 0.3197, 0.8491, 0.8627], ["O", 0.8658, 0.0822, 0.7862], ["La", 0.8204, 0.8321, 0.796], ["O", 0.5449, 0.552, 0.6984], ["Mg", 0.4199, 0.0607, 0.8699], ["O", 0.0076, 0.8456, 0.6858], ["O", 0.8457, 0.6994, 0.9659], ["O", 0.332, 0.1728, 0.6303], ["La", 0.1821, 0.6248, 0.7296], ["La", 0.5639, 0.369, 0.8015], ["La", 0.6704, 0.0772, 0.6593], ["O", 0.2396, 0.7532, 0.7813], ["O", 0.3566, 0.3942, 0.8076], ["Mg", 0.4501, 0.8735, 0.7689], ["O", 0.995, 0.9984, 0.6306], ["O", 0.7434, 0.5858, 0.7852], ["O", 0.6562, 0.8487, 0.628], ["O", 0.4184, 0.6878, 0.748], ["O", 0.7964, 0.8565, 0.8484], ["O", 0.7716, 0.3001, 0.7595], ["La", 0.8349, 0.8878, 0.9318], ["O", 0.5772, 0.8304, 0.6834], ["O", 0.8644, 0.1769, 0.6286], ["La", 0.5714, 0.8575, 0.8596], ["O", 0.1908, 0.3296, 0.9644], ["Mg", 0.2258, 0.6373, 0.8652], ["La", 0.7962, 0.8292, 0.6635], ["O", 0.1229, 0.4337, 0.7691], ["La", 0.3303, 0.3898, 0.7251], ["La", 0.277, 0.9792, 0.6635], ["O", 0.8385, 0.3716, 0.9044], ["La", 0.6501, 0.111, 0.9265], ["La", 0.38, 0.6451, 0.6596], ["La", 0.7353, 0.5717, 0.7314], ["La", 0.044, 0.3455, 0.929], ["La", 0.8148, 0.6593, 0.8643], ["O", 0.6198, 0.997, 0.7433], ["La", 0.3567, 0.3784, 0.8601], ["O", 0.2928, 0.1199, 0.8484], ["O", 0.3294, 0.6689, 0.9643], ["La", 0.3253, 0.5993, 0.8012], ["O", 0.8348, 0.1623, 0.9627], ["O", 0.4897, 0.9916, 0.9645], ["O", 0.5106, 0.1276, 0.6851], ["O", 0.2897, 0.2108, 0.691], ["O", 0.1929, 0.3758, 0.6275], ["O", 0.4689, 0.9756, 0.6291], ["La", 0.5369, 0.3665, 0.6633], ["O", 0.5436, 0.8503, 0.806], ["La", 0.6812, 0.1182, 0.8006], ["La", 0.0383, 0.052, 0.8705], ["O", 0.1806, 0.8673, 0.9641], ["La", 0.1173, 0.218, 0.7928], ["La", 0.8934, 0.3129, 0.8589], ["La", 0.5549, 0.1825, 0.7332], ["O", 0.8274, 0.6652, 0.6308], ["O", 0.2341, 0.7435, 0.6853], ["O", 0.7813, 0.3567, 0.8206], ["O", 0.6495, 0.3072, 0.9643], ["O", 0.7584, 0.4439, 0.6938], ["O", 0.0252, 0.0184, 0.9647], ["La", 0.2198, 0.9115, 0.8146], ["O", 0.087, 0.533, 0.8347], ["O", 0.6794, 0.642, 0.9098], ["O", 0.9943, 0.6778, 0.7429], ["O", 0.3886, 0.6111, 0.8527], ["La", 0.0933, 0.2128, 0.6618], ["O", 0.498, 0.5204, 0.6304], ["La", 0.0507, 0.9308, 0.7323], ["O", 0.1497, 0.812, 0.6284], ["O", 0.5128, 0.3635, 0.7503], ["O", 0.8729, 0.0841, 0.6889]]}, "structure_after_r2scan": {"lattice_angstrom": [[9.228, 5.328, 0.0], [-9.228, 5.328, 0.0], [0.0, 0.0, 46.203]], "sites_fractional": [["Si", 0.0018, 0.4971, 0.5933], ["Si", 0.1627, 0.8323, 0.5933], ["Si", 0.998, 0.999, 0.5946], ["Si", 0.1689, 0.3381, 0.5934], ["Si", 0.3334, 0.6686, 0.5839], ["Si", 0.3321, 0.1683, 0.595], ["Si", 0.5041, 0.5067, 0.5942], ["Si", 0.668, 0.8364, 0.5931], ["Si", 0.4909, 0.9973, 0.5935], ["Si", 0.6716, 0.3335, 0.5941], ["Si", 0.8341, 0.6668, 0.5932], ["Si", 0.8355, 0.1665, 0.5943], ["C", 0.1658, 0.6672, 0.5788], ["C", 0.3289, 0.0008, 0.5797], ["C", 0.1664, 0.1686, 0.5808], ["C", 0.3357, 0.502, 0.5789], ["C", 0.5004, 0.8356, 0.5789], ["C", 0.5016, 0.3359, 0.5813], ["C", 0.6682, 0.6695, 0.5796], ["C", 0.834, 0.0009, 0.5796], ["C", 0.665, 0.1631, 0.5807], ["C", 0.8361, 0.5007, 0.5797], ["C", 0.999, 0.8341, 0.5795], ["C", 0.0005, 0.3323, 0.5794], ["Si", 0.1656, 0.6668, 0.5376], ["Si", 0.3323, 0.0009, 0.539], ["Si", 0.166, 0.1663, 0.5395], ["Si", 0.3338, 0.4994, 0.5377], ["Si", 0.501, 0.8346, 0.5376], ["Si", 0.5006, 0.3338, 0.5397], ["Si", 0.6675, 0.667, 0.539], ["Si", 0.834, 0.0002, 0.5391], ["Si", 0.6663, 0.1661, 0.5395], ["Si", 0.8335, 0.4996, 0.5391], ["Si", 0.9998, 0.8341, 0.539], ["Si", 0.9991, 0.332, 0.5389], ["C", 0.1667, 0.5, 0.5251], ["C", 0.3333, 0.8333, 0.5251], ["C", 0.1667, 1.0, 0.5251], ["C", 0.3333, 0.3333, 0.5251], ["C", 0.5, 0.6667, 0.5251], ["C", 0.5, 0.1667, 0.5251], ["C", 0.6667, 0.5, 0.5251], ["C", 0.8333, 0.8333, 0.5251], ["C", 0.6667, 1.0, 0.5251], ["C", 0.8333, 0.3333, 0.5251], ["C", 0.0, 0.6667, 0.5251], ["C", 0.0, 0.1667, 0.5251], ["Si", 0.1667, 0.5, 0.4841], ["Si", 0.3333, 0.8333, 0.4841], ["Si", 0.1667, 1.0, 0.4841], ["Si", 0.3333, 0.3333, 0.4841], ["Si", 0.5, 0.6667, 0.4841], ["Si", 0.5, 0.1667, 0.4841], ["Si", 0.6667, 0.5, 0.4841], ["Si", 0.8333, 0.8333, 0.4841], ["Si", 0.6667, 1.0, 0.4841], ["Si", 0.8333, 0.3333, 0.4841], ["Si", 0.0, 0.6667, 0.4841], ["Si", 0.0, 0.1667, 0.4841], ["C", 0.1667, 0.6667, 0.4705], ["C", 0.3333, 0.0, 0.4705], ["C", 0.1667, 0.1667, 0.4705], ["C", 0.3333, 0.5, 0.4705], ["C", 0.5, 0.8333, 0.4705], ["C", 0.5, 0.3333, 0.4705], ["C", 0.6667, 0.6667, 0.4705], ["C", 0.8333, 0.0, 0.4705], ["C", 0.6667, 0.1667, 0.4705], ["C", 0.8333, 0.5, 0.4705], ["C", 0.0, 0.8333, 0.4705], ["C", 0.0, 0.3333, 0.4705], ["Si", 0.1667, 0.6667, 0.4296], ["Si", 0.3333, 0.0, 0.4296], ["Si", 0.1667, 0.1667, 0.4296], ["Si", 0.3333, 0.5, 0.4296], ["Si", 0.5, 0.8333, 0.4296], ["Si", 0.5, 0.3333, 0.4296], ["Si", 0.6667, 0.6667, 0.4296], ["Si", 0.8333, 0.0, 0.4296], ["Si", 0.6667, 0.1667, 0.4296], ["Si", 0.8333, 0.5, 0.4296], ["Si", 0.0, 0.8333, 0.4296], ["Si", 0.0, 0.3333, 0.4296], ["C", 1.0, 0.5, 0.4161], ["C", 0.1667, 0.8333, 0.4161], ["C", 0.0, 0.0, 0.4161], ["C", 0.1667, 0.3333, 0.4161], ["C", 0.3333, 0.6667, 0.4161], ["C", 0.3333, 0.1667, 0.4161], ["C", 0.5, 0.5, 0.4161], ["C", 0.6667, 0.8333, 0.4161], ["C", 0.5, 1.0, 0.4161], ["C", 0.6667, 0.3333, 0.4161], ["C", 0.8333, 0.6667, 0.4161], ["C", 0.8333, 0.1667, 0.4161], ["Si", 1.0, 0.5, 0.3751], ["Si", 0.1667, 0.8333, 0.3751], ["Si", 0.0, 0.0, 0.3751], ["Si", 0.1667, 0.3333, 0.3751], ["Si", 0.3333, 0.6667, 0.3751], ["Si", 0.3333, 0.1667, 0.3751], ["Si", 0.5, 0.5, 0.3751], ["Si", 0.6667, 0.8333, 0.3751], ["Si", 0.5, 1.0, 0.3751], ["Si", 0.6667, 0.3333, 0.3751], ["Si", 0.8333, 0.6667, 0.3751], ["Si", 0.8333, 0.1667, 0.3751], ["C", 0.1667, 0.6667, 0.3615], ["C", 0.3333, 0.0, 0.3615], ["C", 0.1667, 0.1667, 0.3615], ["C", 0.3333, 0.5, 0.3615], ["C", 0.5, 0.8333, 0.3615], ["C", 0.5, 0.3333, 0.3615], ["C", 0.6667, 0.6667, 0.3615], ["C", 0.8333, 0.0, 0.3615], ["C", 0.6667, 0.1667, 0.3615], ["C", 0.8333, 0.5, 0.3615], ["C", 0.0, 0.8333, 0.3615], ["C", 0.0, 0.3333, 0.3615], ["H", 0.1667, 0.6667, 0.3383], ["H", 0.3333, 0.0, 0.3383], ["H", 0.1667, 0.1667, 0.3383], ["H", 0.3333, 0.5, 0.3383], ["H", 0.5, 0.8333, 0.3383], ["H", 0.5, 0.3333, 0.3383], ["H", 0.6667, 0.6667, 0.3383], ["H", 0.8333, 0.0, 0.3383], ["H", 0.6667, 0.1667, 0.3383], ["H", 0.8333, 0.5, 0.3383], ["H", 0.0, 0.8333, 0.3383], ["H", 0.0, 0.3333, 0.3383], ["Si", 0.9974, 0.4994, 0.9974], ["Si", 0.1645, 0.8362, 0.999], ["Si", 0.0019, 0.0, 0.9994], ["Si", 0.1724, 0.337, 0.9995], ["Si", 0.3312, 0.6676, 0.9994], ["Si", 0.3345, 0.1652, 0.011], ["Si", 0.5007, 0.4969, 0.9996], ["Si", 0.6601, 0.8267, 0.9995], ["Si", 0.4996, 0.9965, 0.9995], ["Si", 0.6627, 0.324, 0.9992], ["Si", 0.834, 0.671, 0.0004], ["Si", 0.8332, 0.164, 0.9982], ["C", 0.1634, 0.6671, 0.0123], ["C", 0.3337, 0.9978, 0.0144], ["C", 0.1671, 0.1674, 0.0142], ["C", 0.3358, 0.5019, 0.0133], ["C", 0.4978, 0.8317, 0.0138], ["C", 0.5017, 0.3322, 0.0146], ["C", 0.6649, 0.6639, 0.0139], ["C", 0.8324, 0.997, 0.0122], ["C", 0.667, 0.1629, 0.0133], ["C", 0.8298, 0.4977, 0.0121], ["C", 0.001, 0.8353, 0.0141], ["C", 0.0013, 0.3331, 0.0119], ["Si", 0.1652, 0.6662, 0.0536], ["Si", 0.3334, 0.9983, 0.0557], ["Si", 0.1655, 0.1667, 0.0557], ["Si", 0.3339, 0.5013, 0.0541], ["Si", 0.5001, 0.8331, 0.0542], ["Si", 0.5016, 0.3344, 0.0558], ["Si", 0.6659, 0.6664, 0.0543], ["Si", 0.8325, 0.9988, 0.0536], ["Si", 0.6675, 0.1658, 0.054], ["Si", 0.833, 0.4992, 0.0536], ["Si", 0.9996, 0.8331, 0.0544], ["Si", 0.0002, 0.3339, 0.0534], ["C", 0.1667, 0.5, 0.068], ["C", 0.3333, 0.8333, 0.068], ["C", 0.1667, 1.0, 0.068], ["C", 0.3333, 0.3333, 0.068], ["C", 0.5, 0.6667, 0.068], ["C", 0.5, 0.1667, 0.068], ["C", 0.6667, 0.5, 0.068], ["C", 0.8333, 0.8333, 0.068], ["C", 0.6667, 1.0, 0.068], ["C", 0.8333, 0.3333, 0.068], ["C", 0.0, 0.6667, 0.068], ["C", 0.0, 0.1667, 0.068], ["Si", 0.1667, 0.5, 0.109], ["Si", 0.3333, 0.8333, 0.109], ["Si", 0.1667, 1.0, 0.109], ["Si", 0.3333, 0.3333, 0.109], ["Si", 0.5, 0.6667, 0.109], ["Si", 0.5, 0.1667, 0.109], ["Si", 0.6667, 0.5, 0.109], ["Si", 0.8333, 0.8333, 0.109], ["Si", 0.6667, 1.0, 0.109], ["Si", 0.8333, 0.3333, 0.109], ["Si", 0.0, 0.6667, 0.109], ["Si", 0.0, 0.1667, 0.109], ["C", 0.1667, 0.6667, 0.1226], ["C", 0.3333, 0.0, 0.1226], ["C", 0.1667, 0.1667, 0.1226], ["C", 0.3333, 0.5, 0.1226], ["C", 0.5, 0.8333, 0.1226], ["C", 0.5, 0.3333, 0.1226], ["C", 0.6667, 0.6667, 0.1226], ["C", 0.8333, 0.0, 0.1226], ["C", 0.6667, 0.1667, 0.1226], ["C", 0.8333, 0.5, 0.1226], ["C", 0.0, 0.8333, 0.1226], ["C", 0.0, 0.3333, 0.1226], ["Si", 0.1667, 0.6667, 0.1635], ["Si", 0.3333, 0.0, 0.1635], ["Si", 0.1667, 0.1667, 0.1635], ["Si", 0.3333, 0.5, 0.1635], ["Si", 0.5, 0.8333, 0.1635], ["Si", 0.5, 0.3333, 0.1635], ["Si", 0.6667, 0.6667, 0.1635], ["Si", 0.8333, 0.0, 0.1635], ["Si", 0.6667, 0.1667, 0.1635], ["Si", 0.8333, 0.5, 0.1635], ["Si", 0.0, 0.8333, 0.1635], ["Si", 0.0, 0.3333, 0.1635], ["C", 1.0, 0.5, 0.177], ["C", 0.1667, 0.8333, 0.177], ["C", 0.0, 0.0, 0.177], ["C", 0.1667, 0.3333, 0.177], ["C", 0.3333, 0.6667, 0.177], ["C", 0.3333, 0.1667, 0.177], ["C", 0.5, 0.5, 0.177], ["C", 0.6667, 0.8333, 0.177], ["C", 0.5, 1.0, 0.177], ["C", 0.6667, 0.3333, 0.177], ["C", 0.8333, 0.6667, 0.177], ["C", 0.8333, 0.1667, 0.177], ["Si", 1.0, 0.5, 0.218], ["Si", 0.1667, 0.8333, 0.218], ["Si", 0.0, 0.0, 0.218], ["Si", 0.1667, 0.3333, 0.218], ["Si", 0.3333, 0.6667, 0.218], ["Si", 0.3333, 0.1667, 0.218], ["Si", 0.5, 0.5, 0.218], ["Si", 0.6667, 0.8333, 0.218], ["Si", 0.5, 1.0, 0.218], ["Si", 0.6667, 0.3333, 0.218], ["Si", 0.8333, 0.6667, 0.218], ["Si", 0.8333, 0.1667, 0.218], ["C", 0.1667, 0.6667, 0.2316], ["C", 0.3333, 0.0, 0.2316], ["C", 0.1667, 0.1667, 0.2316], ["C", 0.3333, 0.5, 0.2316], ["C", 0.5, 0.8333, 0.2316], ["C", 0.5, 0.3333, 0.2316], ["C", 0.6667, 0.6667, 0.2316], ["C", 0.8333, 0.0, 0.2316], ["C", 0.6667, 0.1667, 0.2316], ["C", 0.8333, 0.5, 0.2316], ["C", 0.0, 0.8333, 0.2316], ["C", 0.0, 0.3333, 0.2316], ["H", 0.1667, 0.6667, 0.2548], ["H", 0.3333, 0.0, 0.2548], ["H", 0.1667, 0.1667, 0.2548], ["H", 0.3333, 0.5, 0.2548], ["H", 0.5, 0.8333, 0.2548], ["H", 0.5, 0.3333, 0.2548], ["H", 0.6667, 0.6667, 0.2548], ["H", 0.8333, 0.0, 0.2548], ["H", 0.6667, 0.1667, 0.2548], ["H", 0.8333, 0.5, 0.2548], ["H", 0.0, 0.8333, 0.2548], ["H", 0.0, 0.3333, 0.2548], ["La", 0.9436, 0.5302, 0.7932], ["O", 0.9862, 0.4947, 0.9621], ["La", 0.2789, 0.1546, 0.9433], ["O", 0.6094, 0.0826, 0.8573], ["O", 0.0233, 0.5017, 0.6278], ["O", 0.211, 0.2363, 0.9066], ["La", 0.7745, 0.4998, 0.9356], ["O", 0.0499, 0.2211, 0.8449], ["O", 0.5696, 0.44, 0.8496], ["O", 0.1319, 0.4139, 0.6974], ["O", 0.9596, 0.7247, 0.825], ["O", 0.0562, 0.1481, 0.7417], ["O", 0.9651, 0.8178, 0.8982], ["O", 0.6439, 0.8085, 0.9645], ["O", 0.3961, 0.0678, 0.9126], ["La", 0.9778, 0.6166, 0.6621], ["Mg", 0.5857, 0.8001, 0.7269], ["O", 0.8742, 0.0883, 0.9021], ["O", 0.5154, 0.842, 0.9114], ["O", 0.6848, 0.3332, 0.6289], ["La", 0.8557, 0.1738, 0.7363], ["O", 0.5017, 0.4736, 0.9648], ["O", 0.0512, 0.9626, 0.7875], ["O", 0.4262, 0.0473, 0.7843], ["O", 0.1983, 0.5573, 0.9064], ["La", 0.2753, 0.8023, 0.9272], ["O", 0.7651, 0.7905, 0.7395], ["La", 0.4505, 0.6044, 0.9311], ["O", 0.3038, 0.834, 0.8627], ["O", 0.8377, 0.072, 0.7864], ["La", 0.7966, 0.817, 0.7953], ["O", 0.4113, 0.4489, 0.6882], ["Mg", 0.4059, 0.0464, 0.8702], ["O", 0.0103, 0.8544, 0.6836], ["O", 0.8422, 0.6915, 0.9655], ["O", 0.3313, 0.1667, 0.6306], ["La", 0.1659, 0.6083, 0.7302], ["La", 0.5404, 0.3504, 0.8015], ["La", 0.641, 0.0268, 0.6614], ["O", 0.2203, 0.7339, 0.7823], ["O", 0.3311, 0.3724, 0.8072], ["Mg", 0.4306, 0.8507, 0.7699], ["O", 0.9915, 0.9967, 0.63], ["O", 0.721, 0.5704, 0.7876], ["O", 0.6572, 0.8442, 0.6279], ["O", 0.3998, 0.6668, 0.7485], ["O", 0.7823, 0.842, 0.848], ["O", 0.7339, 0.3029, 0.7545], ["La", 0.8334, 0.8725, 0.9325], ["O", 0.5585, 0.7818, 0.6847], ["O", 0.8467, 0.1663, 0.6298], ["La", 0.5572, 0.8393, 0.8602], ["O", 0.1908, 0.3309, 0.9646], ["Mg", 0.2105, 0.6221, 0.866], ["La", 0.7747, 0.7849, 0.6642], ["O", 0.0933, 0.4134, 0.77], ["La", 0.2836, 0.3435, 0.7279], ["La", 0.268, 0.9728, 0.6652], ["O", 0.8259, 0.351, 0.9052], ["La", 0.6433, 0.0959, 0.9268], ["La", 0.3454, 0.5862, 0.6629], ["La", 0.724, 0.5445, 0.7349], ["La", 0.0339, 0.3314, 0.9296], ["La", 0.7924, 0.6376, 0.8631], ["O", 0.5926, 0.9806, 0.7431], ["La", 0.3356, 0.3601, 0.8605], ["O", 0.2761, 0.1036, 0.8489], ["O", 0.326, 0.6677, 0.9643], ["La", 0.3059, 0.5799, 0.8021], ["O", 0.831, 0.1611, 0.9628], ["O", 0.4838, 0.9894, 0.9648], ["O", 0.5254, 0.1394, 0.6846], ["O", 0.2654, 0.108, 0.7115], ["O", 0.1892, 0.3644, 0.6283], ["O", 0.463, 0.9724, 0.6281], ["La", 0.538, 0.3591, 0.66], ["O", 0.5292, 0.8303, 0.8061], ["La", 0.6522, 0.0979, 0.8017], ["La", 0.0249, 0.0276, 0.8711], ["O", 0.1779, 0.8677, 0.9645], ["La", 0.0861, 0.1977, 0.794], ["La", 0.8777, 0.2931, 0.8589], ["La", 0.4901, 0.1416, 0.734], ["O", 0.8319, 0.6649, 0.6284], ["O", 0.2246, 0.7336, 0.6857], ["O", 0.7648, 0.3371, 0.8202], ["O", 0.641, 0.3036, 0.9641], ["O", 0.7456, 0.5487, 0.6849], ["O", 0.0264, 0.0197, 0.9644], ["La", 0.2016, 0.8966, 0.8154], ["O", 0.0708, 0.5109, 0.8359], ["O", 0.6612, 0.6231, 0.9095], ["O", 0.9738, 0.6497, 0.742], ["O", 0.3736, 0.5955, 0.853], ["La", 0.0409, 0.1925, 0.6605], ["O", 0.5002, 0.5218, 0.6294], ["La", 0.0367, 0.9222, 0.7315], ["O", 0.1489, 0.8123, 0.6281], ["O", 0.4861, 0.3513, 0.75], ["O", 0.8428, 0.0695, 0.6906]]}, "definitions": "The barrier for holes is the channel's valence edge less the insulator's, and that for electrons is the insulator's conduction edge less the channel's. By our own rule, the glass's valence edge passes over one filled level for every 20 anions, which in oxides usually puts it 0.2 to 0.7 eV under the highest, and with nitrogen can put it further. Its conduction edge passes over up to as many empty levels that are spread over fewer than ten atoms.", "notes_on_the_results": {"caveats": ["Half or more of this design's stacks partly crystallised, so its mean barriers aren't those of a wholly amorphous insulator."]}, "run_times": ["r²SCAN and HSE06 on the channel's crystal (8 atoms): 8 s on 16 vCPUs (Intel Xeon).", "melt, quench and vibrations of the glass with PET-MAD, 6 runs (93 atoms): 1,306 to 1,490 s each on 4 vCPUs (AMD EPYC, Intel Xeon).", "r²SCAN relaxation of the glass in the DFT code, 6 runs (93 atoms): 139 to 777 s each on 16 vCPUs (AMD EPYC).", "levels of the glass in the DFT code, once with HSE06 and twice with dielectric-dependent PBE0, 6 runs (93 atoms): 249 to 1,548 s each on 16 vCPUs (AMD EPYC, Intel Xeon).", "melt and quench of the insulator on the channel with PET-MAD, 10 runs (268 atoms): 1,002 to 2,963 s each on 16 vCPUs (AMD EPYC).", "r²SCAN relaxation of the stack in the DFT code, 10 runs (364 atoms): 215 to 631 s each on 16 vCPUs (AMD EPYC, Intel Xeon)."]}